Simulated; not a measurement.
{"formula": "CsPdHg3", "space_group": "Pm-3m", "property": "electric field gradients and quadrupole couplings", "method": {"name": "r²SCAN", "program": "dft", "known_error": "These runs use's own PAW data, which differ from the ground state's."}, "notes": ["The gradients are for atoms at rest. Vzz is the tensor's principal value of largest size. A coupling is the size of eQVzz/h, for the isotope's tabulated quadrupole moment Q (Stone, IAEA, INDC(NDS)-0833, 2021).", "Spin–orbit coupling is left out, which can move the gradients at and beside Hg. In our tests it moved some heavy elements' by next to nothing, and Bi's in Bi₂Se₃ by over half.", "We haven't compared a gradient at Hg with measurement, so the known error doesn't cover it."], "values": {"sites": {"Cs": {"Vzz_1e21_V_per_m2": 0.0}, "Pd": {"Vzz_1e21_V_per_m2": 0.0}, "Hg": {"Vzz_1e21_V_per_m2": -53.4, "asymmetry": 0.0, "Vzz_axis": "along ⟨100⟩ (towards a neighbouring Pd)", "isotope": "201Hg", "quadrupole_coupling_size_MHz": 499, "highest_NQR_line_MHz": 250}}}, "structure": {"cell": {"a": 5.386}, "sites": [["Cs", "1a", 0, 0, 0], ["Pd", "1b", 0.5, 0.5, 0.5], ["Hg", "3c", 0, 0.5, 0.5]], "relaxed_in": "r²SCAN", "starting_structure": "a calculated one from the Open Quantum Materials Database"}, "ground_state": {"method": "r²SCAN", "program": "dft", "energy_above_hull_meV_per_atom": 0, "magnetic_order": "none"}, "notes_on_the_results": {"notes": ["Among the atoms of Hg, Vzz lies along 3 different directions."]}, "run_times": {"this_property": ["r²SCAN single point with electric field gradients (5 atoms, 2,916 k-points): 64 s on 4 vCPUs (Intel Xeon).", "r²SCAN single point with electric field gradients on a coarser k-mesh as a check (5 atoms, 1,372 k-points): 27 s on 4 vCPUs (Intel Xeon).", "Together these used 6.1 vCPU-minutes."]}}